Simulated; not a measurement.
{"formula": "BaSnS2", "space_group": "Pm", "property": "dielectric response", "method": {"name": "r²SCAN perturbation theory for the field, and r²SCAN+rVV10 finite displacements for the vibrations, at 0 K", "program": "dft", "known_error": "In our tests against measurements, in r²SCAN, electronic permittivities of main-group and closed-shell compounds were typically 4% too high (65 crystals), and static ones under 20 were 4% off (85, mostly measured at room temperature)."}, "notes": ["In our tests on crystals that have gaps under 1.5 eV and no Pb or Bi, the electronic permittivity was up to 40% off.", "The indices and the reflectance, at normal incidence, hold well below the gap and above the vibrations, and the polarisability is by Clausius and Mossotti's relation. A single permittivity is a mean over directions, and the single index and the reflectance follow from the mean electronic permittivity. The principal indices are listed lowest first, and the birefringence is their spread.", "Tensors have x along a and y in the plane of a and b, and a Born tensor is that of the atom at its site's listed position, with a row for each direction of the field. An element's sites are numbered in the structure's order.", "The listed frequencies are harmonic, at Γ and transverse, with each degenerate set given once. Stability away from Γ wasn't calculated.", "The static permittivity is for a cell that keeps its shape, so it leaves out any part from a piezoelectric strain.", "The values leave out spin–orbit coupling."], "caution": "Some of these results are doubtful; see the notes after them.", "values": {"static_permittivity": 18.5, "electronic_permittivity": 7.74, "ionic_permittivity": 10.8, "refractive_index": 2.78, "principal_refractive_indices": [2.565, 2.709, 3.051], "birefringence": 0.486, "reflectance_below_the_gap": 0.222, "electronic_polarisability_Å3_per_formula_unit": 18.4, "static_permittivity_tensor": [[12.4, 0, 0.4], [0, 30.1, 0], [0.4, 0, 13.0]], "electronic_permittivity_tensor": [[7.29, 0, -0.19], [0, 9.31, 0], [-0.19, 0, 6.63]], "born_charges_e": [{"site": "Ba", "mean": 2.64, "tensor": [[2.61, 0, 0.23], [0, 2.46, 0], [0.19, 0, 2.87]]}, {"site": "Sn", "mean": 2.71, "tensor": [[1.93, 0, -0.62], [0, 4.11, 0], [-0.41, 0, 2.09]]}, {"site": "S1", "mean": -2.98, "tensor": [[-2.5, 0, 0.06], [0, -4.56, 0], [0.09, 0, -1.89]]}, {"site": "S2", "mean": -2.37, "tensor": [[-2.03, 0, 0.32], [0, -2.01, 0], [0.14, 0, -3.07]]}], "infrared_active_frequencies_cm-1": [67, 80, 110, 140, 173, 196, 202, 205, 302], "permittivity_that_each_adds": [0.16, 0.05, 1.14, 6.57, 0.29, 1.27, 0.31, 0.52, 0.45], "other_optical_frequencies_cm-1": [], "highest_polar_longitudinal_frequency_cm-1": 338}, "structure": {"cell": {"a": 4.353, "b": 4.347, "c": 6.107, "beta": 105.54}, "sites": [["Ba", "1a", 0, 0, 0], ["Sn", "1b", 0.3706, 0.5, 0.4716], ["S", "1a", 0.7244, 0, 0.4508], ["S", "1b", 0.4631, 0.5, 0.8879]], "relaxed_in": "r²SCAN+rVV10", "starting_structure": "a calculated one from the Alexandria database"}, "ground_state": {"method": "r²SCAN+rVV10", "program": "dft", "energy_above_hull_meV_per_atom": 8, "magnetic_order": "none"}, "notes_on_the_results": {"notes": ["The least direct gap is only 1.04 eV in r²SCAN+rVV10, whose gaps are usually too narrow, so the electronic permittivity and the figures that grow with it may be too large. In our tests r²SCAN's ε∞ was 7% above measurement in GaAs, but 29% in Cu₂O, whose band edge has d states.", "Of the 10.8 that the ions add to the mean permittivity, 6.57 comes from the vibration at 140 cm⁻¹ (kinetic energy 85% S and 13% Sn), 1.27 from that at 196 cm⁻¹ (80% S and 11% Ba) and 1.14 from that at 110 cm⁻¹ (55% Ba, 32% Sn and 13% S). The lowest vibration that adds 0.1 or more is at 67 cm⁻¹ (45% Sn, 41% Ba and 14% S), and adds 0.16. The polar vibrations' mean frequency, weighted by what each adds and taken over inverse squares, is 141 cm⁻¹.", "The lowest optical vibration's kinetic energy is 45% Sn, 41% Ba and 14% S, and the highest one's 80% S and 19% Sn.", "The remaining notes are on the crystal's structure and ground state.", "The crystal lies 8 meV per atom above another structure of this formula, a measured one (COD 2106986) in space group P2_1/c.", "At its size, the gap in r²SCAN+rVV10 is typically 20 to 40% too narrow, by our tests, and can be under half the real one."]}, "run_times": {"this_property": ["r²SCAN+rVV10 finite-difference Γ-point phonons with their ground state (4 atoms, 200 k-points): 35 s on 16 vCPUs (Intel Xeon).", "r²SCAN DFPT permittivity and Born charges with their ground state (4 atoms, 200 k-points, 770-point k-mesh for the density and further k-points of its own for the field's response): 47 s on 16 vCPUs (AMD EPYC).", "Together these used 22 vCPU-minutes."]}}